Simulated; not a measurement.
{"formula": "SnBr2", "space_group": "Pnma", "property": "barrier to an ion's migration", "of": {"ion": "Br", "charge": -1, "mechanism": "interstitial", "path": "the easiest"}, "method": {"name": "HSE06 in a supercell, on paths from nudged elastic bands in the learned potential PET-MAD", "program": "The DFT code, with UPET 0.3.1 and ASE 3.30 for the paths", "known_error": "In our tests on 21 barriers of charged defects in insulators, nearly all of them vacancies, HSE06 missed the measured one by 0.16 eV on average and was too low in 17, where r²SCAN missed by 0.13 eV."}, "notes": ["The barrier is the least energy, above the lowest form of one isolated interstitial, at which the hops that were found join into an endless path. The energy to make the interstitial, its binding to other defects, and zero-point motion are left out.", "The potential's own figures, the hops' lengths and the size corrections come from structures that the learned potential PET-MAD relaxed and DFT didn't. The potential was trained on r²SCAN, and has no notion of charge.", "Each energy has its own size correction, for the strain between the defect and its periodic copies, which the potential finds in a cell of 288 atoms.", "HSE06 samples the supercell's whole zone with one special k-point.", "An element's sites are numbered in the order in which the structure lists them.", "The search follows a limited number of forms and hops, and can miss a lower path.", "Fixed settings of the search for hops, unless a run says otherwise: BFGS relaxes the defect's forms to 0.015 eV/Å or for 150 steps, whichever comes first. Each hop is first relaxed halfway along, in up to 5 of the roomiest ways past the atoms in between. Only hops that may bear on a barrier, and a few more, get a band, by one of those ways. Another way gets one only if its middle lies below that band's top, so a lower way can be missed. A band starts with 5 to 9 images between its ends, and has springs of 1 eV/Å² and the improved tangent. FIRE moves it to 0.3 eV/Å or for 25 steps, and then, with its top image climbing and looser limits for the others, to 0.04 eV/Å or for 80 steps. A band that passes a resting place is split there. A top image that hasn't settled is then moved on its own, by BFGS. A hop is given up if its ends relax to other places, if over 0.12 eV/Å is left on its top image, or if an atom jumps over 2.2 Å between images. In a larger cell BFGS relaxes each form and saddle to 0.01 eV/Å or for 110 steps, with a saddle kept from moving along its unstable mode, or along its band if none is found. It counts as lost there if its fastest atom's distance to one of its 4 nearest neighbours changes by over 0.3 Å. Any band still running 120 minutes into the search is stopped, and so is any relaxation at 180 minutes.", "Fixed settings of the denser bands in PET-MAD: up to 12 hops that still have no saddle, and may decide the easiest path or the barrier that was asked for, get such bands from two starts, and keep the lower. Those have 7 to 35 images between their ends, whatever number the run has set, and springs of 5 eV/Å². FIRE moves them whole for up to 250 steps, and only then do their top images climb, by BFGS. They are given up 220 minutes into the search, and in this potential the search's other two limits on time are 180 minutes longer than usual.", "Fixed settings of DFT's correction of a hop: it takes up to 10 quasi-Newton steps, which start from the potential's force constants and move no atom over 0.2 Å. They end once the next is predicted to change the energy by under 0.02 eV, or 0.06 after the last that is allowed, and that change is added. A saddle whose first forces reach 0.15 eV/Å (rms) is also tested by a step off it, if any step is left. HSE06 takes its own such steps after the semilocal functional's, from that one's geometry and force constants wherever it has settled the cell.", "The values leave out spin–orbit coupling.", "The remaining notes are on the crystal's structure and ground state.", "The gap of a halide in r²SCAN+rVV10 is typically 25 to 35% too narrow, by our tests."], "caution": "Some of these results are doubtful; see the notes after them.", "values": {"barrier_eV": 0.09, "path_crosses_the_crystal": "along b", "hops_calculated_in_DFT": [{"between": "form A and form A", "atoms_move_by_Å": [2.5, 2.49], "saddle_above_the_lowest_form_eV": 0.09}], "neighbours_of_the_ion_that_moves_farthest": {"at_the_limiting_saddle": "2 Sn at 2.68 to 2.89 Å and 6 Br at 3.16 to 3.60 Å", "nearest_other_atom_there": "Br at 3.85 Å", "nearest_Sn_there_had_they_not_moved": "2.83 Å", "nearest_Sn_when_it_is_on_its_lattice_site": "2 at 2.87 Å"}, "size_correction_in_the_barrier_eV": 0.05, "by_the_learned_potential_alone": {"barrier_eV": 0.19, "energies_along_the_limiting_hop_without_size_correction_eV": [0.0, 0.09, 0.13, 0.14, 0.14, 0.1, 0.0], "limiting_hop_bows_by_Å": 0.0}}, "structure": {"cell": {"a": 8.574, "b": 4.181, "c": 10.433}, "sites": [["Sn", "4c", 0.1246, 0.25, 0.1684], ["Br", "4c", 0.0118, 0.25, 0.6799], ["Br", "4c", 0.3334, 0.25, 0.4483]], "relaxed_in": "r²SCAN+rVV10", "starting_structure": "a calculated one from the Materials Project"}, "ground_state": {"method": "r²SCAN+rVV10", "program": "dft", "energy_above_hull_meV_per_atom": 0, "magnetic_order": "none"}, "notes_on_the_results": {"notes": ["The supercell has 48 atoms and repeats every 12.0 Å, with the crystal's lattice held. The interstitial is made by adding Br⁻, against a uniform background charge, so no polaron goes with it. The lattice is r²SCAN+rVV10's, and HSE06's own could give another barrier. Nothing is added to HSE06 for the dispersion forces that the ground state's method has. The potential has no notion of charge, so its own energies may be those of another charge.", "As the potential relaxes it, without DFT, the interstitial can rest in several forms. Form A is at (0.42, 0.25, 0.06), with 2 Sn at 2.67 to 2.86 Å and 6 Br at 3.10 to 3.61 Å. Form B, which is 0.39 eV higher, is a pair of Br atoms 3.08 Å apart, in place of one on a site of Br1. Form C, which is 0.83 eV higher, is a pair of Br atoms 3.06 Å apart, in place of one on a site of Br1. Form D, which is 0.95 eV higher, is at (0.00, 0.00, 0.50), with 4 Sn at 3.80 to 3.98 Å, 2 Br at 2.57 Å and 4 more Br at 3.33 to 3.79 Å.", "For comparison, r²SCAN+rVV10 by the DFT code puts the limiting saddle 0.11 eV above the same form of the interstitial, with the same correction for the cell's size, where HSE06 has 0.09. r²SCAN+rVV10's forces were already small for the interstitial, which it left as the potential had relaxed it.", "On the interstitial as the potential had relaxed it, HSE06 found forces of 0.05 eV/Å (rms), and took 1 step, which moved atoms by up to 0.05 Å. On the saddle as r²SCAN+rVV10 had relaxed it, HSE06 found forces of 0.05 eV/Å (rms), for which the change from relaxing, under 0.02 eV, was only estimated.", "Of 14 candidate hops, the potential has a finished band for 9. The search dropped 5 of the 14 beforehand, for lying over about 5 eV halfway or for sliding to another resting place. With no correction for the cell's size, it has the limiting hop's top at 0.14 eV. The lowest hops that this calculation left to the potential are one from form A to form B, in which 2 atoms move together, by 1.56 and 1.32 Å, with its top at 0.40 eV; one from form A to form C, in which 2 atoms move together, by 2.77 and 1.59 Å, at 0.58 eV; one from form B to form C, in which the interstitial only turns in place, 2 atoms moving by 1.42 and 0.84 Å, at 0.59 eV.", "HSE06's barrier was sought only for the easiest path. In the semilocal functional, the easiest path takes 0.11 eV, and joining hops into one network in all three directions takes 0.59 eV without a size correction, by a calculation that rests partly on structures which only the potential relaxed.", "To the potential this lattice is squeezed, with a mean pressure of 0.7 GPa, which can shift its own values.", "In the supercell the potential has 0.14 eV for the saddle that limits its own easiest path, and on the same structures, with no atom moved, a second potential, PET-OMat, has 0.05 eV."]}, "run_times": {"this_property": ["HSE06 single point, 4 runs: from 13 s (12 atoms, 20 k-points) to 47 s (49 atoms, 1 k-point, charged cell) on 16 vCPUs (AMD EPYC), summing to 2.5 min.", "r²SCAN+rVV10 single point, 4 runs: from 7 s (12 atoms, 20 k-points) to 22 s (49 atoms, 1 k-point, charged cell) on 4 vCPUs (AMD EPYC), summing to 66 s.", "The learned potential PET-MAD, relaxations and nudged elastic bands for an interstitial's hops, then single points of the smaller cell in PET-OMat (49 atoms, at least 9 paths, minima and saddles relaxed again with 289 atoms): 13 min on 16 vCPUs (Intel Xeon).", "The learned potential PET-MAD, finite-difference Hessian to precondition DFT's steps, 2 runs (49 atoms): 31 to 34 s each on 4 vCPUs (AMD EPYC).", "Together these used 4.2 vCPU-hours."]}}